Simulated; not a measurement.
{"material": "Pd(001) on SrO-ended SrTiO₃(001) (cubic perovskite structure)", "family": "metal films on oxides and halides", "design": {"metal": "Pd(001)", "substrate": "SrTiO3(001):SrO"}, "interface": "Pd(001) on SrO-ended SrTiO₃(001) (cubic perovskite structure)", "metal_structure": "fcc", "model": "A clean film on a clean face, at 0 K. It is strained to a common cell with at least six of its atoms to a layer, and never to a smaller one or a multiple of that, even where the two lattices match, so it usually meets the face at many different sites. The work of adhesion is the work to part them, or twice the metal's surface energy if that is less. The contact angle follows from it by the Young–Dupré equation.", "method": "r²SCAN+rVV10 with PAW at 450 eV, in the DFT code. The learned potential PET-MAD searched for the face's reconstruction and the film's placing, and DFT relaxed the lowest that it found, with the ceramic's lower half held and the film's outer layers rigid. There is no dipole correction. Each material's crystal and surface energy, and an insulator's band edges, were calculated once beforehand, and aren't among this design's timed runs.", "check_against_measurements": {"summary": "The work of adhesion was compared with published wetting, mostly read at second hand (Harding 1970, Ogino 1973, Li 1992, Gladkikh 2015, and others). Nearly all is of liquid drops, whose works were divided by 0.78, the median ratio of the liquids' measured tensions to the calculated surface energies. On 46 pairs, changes were 0.73 J/m² off, against 0.84 for predicting none, but changes of substrate alone were no better than predicting none, and Fe, Co and Ni on silica came out about 1 J/m² too low. So the least change is supported only for a change of metal. A single contact angle, fitted to all pairs, does better, at 0.60. Pairs that reacted in the laboratory were left out, though some are allowed here, such as Ti on MgO. The angle was not scored, and the height and the barrier are unchecked. Three pairs that were found later, on Y₂O₃ and BaTiO₃, were missed by 0.4 to 0.6 J/m², and leave those figures nearly as they are. Only 16 of the listed crystals were compared, so the rest are unchecked, as are films of Sb, Bi and compounds.", "properties": {"work of adhesion": {"bar": "missed, with an error in a change of 0.73 J/m² where at most 0.45 was allowed, and 73% of signs right where 80% were needed", "least_change_taken_as_resolved": "0.8 J/m²"}}, "failed": {"a work of adhesion's change between two substrates": "an error in a change of 0.68 J/m², against a bar of 0.45 and 0.60 for predicting no change"}}, "warnings": ["There is no Hubbard U, and no spin unless the metal is a magnet, so electrons that pass to the oxide's cations are poorly described."], "work_of_adhesion_J_per_m2": 1.15, "work_to_part_J_per_m2": 1.15, "work_to_part_before_sides_relax_J_per_m2": 1.38, "work_to_part_by_PET_MAD_J_per_m2": 0.78, "given_back_as_sides_relax_J_per_m2": {"film": 0.19, "ceramic": 0.04}, "contact_angle_degrees": 117, "metal_surface_energy_J_per_m2": 2.1, "ceramic_surface_energy_mean_of_both_faces_J_per_m2": 1.43, "first_layer_above_highest_ceramic_atom_angstrom": 2.38, "first_layer_to_nearest_ceramic_atom": {"Pd–Sr": {"least_angstrom": 2.92, "mean_angstrom": 3.1, "film_atoms": 10, "film_atoms_near_the_least": 8, "near_means_within_angstrom": 0.35}, "Pd–O": {"least_angstrom": 2.2, "mean_angstrom": 2.84, "film_atoms": 10, "film_atoms_near_the_least": 4, "near_means_within_angstrom": 0.35}, "Pd–Ti": {"least_angstrom": 4.13, "mean_angstrom": 4.58, "film_atoms": 10, "film_atoms_near_the_least": 4, "near_means_within_angstrom": 0.35}}, "in_the_top_angstrom_of_a_cell_of_the_bare_face": "1 O and 1 Sr", "area_angstrom2": 75.9, "film_principal_strains": [0.0014, 0.0014], "angle_as_laid_between_film_shortest_in_plane_bond_and_face_shortest_repeat_degrees": 8.1, "k_mesh": [3, 3, 1], "electron_barrier_with_HSE06_edges_eV": 1.5, "ceramic_HSE06_gap_on_its_mesh_eV": 3.36, "barrier_range_over_the_middle_atoms_eV": 0.27, "barrier_definition": "The bulk's HSE06 conduction edge, lined up on the electrostatic potential at the slab's middle atoms, less the slab's r²SCAN+rVV10 Fermi level. The range is the span of those atoms' line-ups. That span is between single sites of a thin, relaxed slab, and isn't the mean's error. In 173 test designs the innermost atoms alone moved the mean by at most about 0.25 eV.", "bulk_HSE06_and_r2SCAN_edges_seconds_on_16_CPUs": 19, "structure_relaxed_by_PET_MAD": {"cell_angstrom": [[3.897, 7.794, 0.0], [-7.794, 3.897, 0.0], [0.0, 0.0, 29.096]], "elements": ["Sr", "Sr", "Sr", "Sr", "Sr", "O", "O", "O", "O", "O", "Ti", "Ti", "Ti", "Ti", "Ti", "O", "O", "O", "O", "O", "O", "O", "O", "O", "O", "Sr", "Sr", "Sr", "Sr", "Sr", "O", "O", "O", "O", "O", "Ti", "Ti", "Ti", "Ti", "Ti", "O", "O", "O", "O", "O", "O", "O", "O", "O", "O", "Sr", "Sr", "Sr", "Sr", "Sr", "O", "O", "O", "O", "O", "Ti", "Ti", "Ti", "Ti", "Ti", "O", "O", "O", "O", "O", "O", "O", "O", "O", "O", "Pd", "Pd", "Pd", "Pd", "Pd", "Pd", "Pd", "Pd", "Pd", "Pd", "Pd", "Pd", "Pd", "Pd", "Pd", "Pd", "Pd", "Pd", "Pd", "Pd", "Pd", "Pd", "Pd", "Pd", "Pd", "Pd", "Pd", "Pd", "Pd", "Pd", "Pd", "Pd", "Pd", "Pd", "Pd", "Pd", "Pd", "Pd", "Pd", "Pd"], "positions_angstrom": [[-3.902, 3.871, 15.106], [-3.93, 7.797, 15.11], [-3.899, 11.696, 15.028], [0.017, 3.896, 15.104], [-0.009, 7.812, 15.114], [-1.848, 1.936, 15.268], [-1.942, 5.839, 15.206], [-2.038, 9.772, 15.27], [-5.869, 5.757, 15.267], [1.97, 5.946, 15.27], [-1.944, 1.956, 13.345], [-1.957, 5.846, 13.388], [-1.968, 9.735, 13.346], [-5.844, 5.834, 13.342], [1.935, 5.861, 13.346], [0.002, 9.741, 13.36], [-3.906, 5.851, 13.29], [-3.902, 9.74, 13.251], [0.009, 1.955, 13.244], [0.012, 5.846, 13.287], [-1.951, 3.887, 13.281], [-1.946, 7.806, 13.294], [-5.837, 3.892, 13.249], [-5.844, 7.797, 13.36], [1.945, 7.804, 13.25], [-3.89, 3.904, 11.314], [-3.893, 7.785, 11.314], [-0.003, 0.0, 11.306], [-0.01, 3.906, 11.314], [-0.01, 7.787, 11.314], [-1.967, 1.953, 11.329], [-1.948, 5.847, 11.306], [-1.929, 9.735, 11.331], [-5.836, 5.866, 11.33], [1.943, 5.829, 11.33], [-1.949, 1.949, 9.406], [-1.949, 5.846, 9.406], [-1.949, 9.743, 9.406], [-5.846, 5.846, 9.406], [1.948, 5.846, 9.406], [-3.897, 1.949, 9.406], [-3.897, 5.846, 9.406], [-3.897, 9.743, 9.406], [0.0, 1.949, 9.406], [0.0, 5.846, 9.406], [-1.949, 3.897, 9.406], [-1.949, 7.794, 9.406], [-5.846, 3.897, 9.406], [1.948, 3.897, 9.406], [1.948, 7.794, 9.406], [-3.884, 3.912, 7.338], [-3.884, 7.809, 7.338], [-7.781, 3.912, 7.338], [0.014, 3.912, 7.338], [0.014, 7.809, 7.338], [-1.96, 1.939, 7.431], [-1.96, 5.836, 7.431], [-1.96, 9.734, 7.431], [-5.857, 5.836, 7.431], [1.937, 5.836, 7.431], [-1.901, 1.997, 5.595], [-1.901, 5.894, 5.595], [-1.901, 9.791, 5.595], [-5.798, 5.894, 5.595], [1.996, 5.894, 5.595], [-0.046, 9.705, 5.501], [-3.943, 5.808, 5.501], [-3.943, 9.705, 5.501], [-0.046, 1.911, 5.501], [-0.046, 5.808, 5.501], [-1.991, 3.857, 5.5], [-1.991, 7.754, 5.5], [-5.888, 3.857, 5.5], [1.906, 3.857, 5.5], [1.906, 7.754, 5.5], [-0.37, 7.023, 17.931], [-0.81, 4.332, 17.908], [-1.288, 1.633, 17.392], [2.307, 6.516, 17.396], [-3.066, 7.45, 17.92], [-3.5, 4.762, 17.906], [-3.882, 1.991, 17.84], [1.954, 3.925, 17.835], [-6.183, 5.227, 17.387], [-2.584, 10.123, 17.394], [1.29, 8.193, 19.658], [0.842, 5.472, 19.744], [0.358, 2.657, 19.648], [0.011, 0.034, 19.349], [-1.532, 8.674, 19.746], [-1.943, 5.887, 19.804], [-2.349, 3.109, 19.742], [-4.249, 9.106, 19.654], [-4.727, 6.294, 19.743], [-5.162, 3.585, 19.65], [-0.384, 7.057, 21.651], [-0.774, 4.329, 21.651], [-1.163, 1.601, 21.651], [2.344, 6.667, 21.651], [-3.112, 7.447, 21.651], [-3.502, 4.719, 21.651], [-3.891, 1.991, 21.651], [1.954, 3.939, 21.651], [-6.23, 5.108, 21.651], [-2.722, 10.175, 21.651], [1.175, 8.226, 23.596], [0.785, 5.498, 23.596], [0.395, 2.77, 23.596], [0.006, 0.042, 23.596], [-1.553, 8.616, 23.596], [-1.943, 5.888, 23.596], [-2.332, 3.16, 23.596], [-4.281, 9.005, 23.596], [-4.671, 6.278, 23.596], [-5.06, 3.55, 23.596]]}, "structure_relaxed_by_DFT": {"cell_angstrom": [[3.897, 7.794, 0.0], [-7.794, 3.897, 0.0], [0.0, 0.0, 29.096]], "elements": ["Sr", "Sr", "Sr", "Sr", "Sr", "O", "O", "O", "O", "O", "Ti", "Ti", "Ti", "Ti", "Ti", "O", "O", "O", "O", "O", "O", "O", "O", "O", "O", "Sr", "Sr", "Sr", "Sr", "Sr", "O", "O", "O", "O", "O", "Ti", "Ti", "Ti", "Ti", "Ti", "O", "O", "O", "O", "O", "O", "O", "O", "O", "O", "Sr", "Sr", "Sr", "Sr", "Sr", "O", "O", "O", "O", "O", "Ti", "Ti", "Ti", "Ti", "Ti", "O", "O", "O", "O", "O", "O", "O", "O", "O", "O", "Pd", "Pd", "Pd", "Pd", "Pd", "Pd", "Pd", "Pd", "Pd", "Pd", "Pd", "Pd", "Pd", "Pd", "Pd", "Pd", "Pd", "Pd", "Pd", "Pd", "Pd", "Pd", "Pd", "Pd", "Pd", "Pd", "Pd", "Pd", "Pd", "Pd", "Pd", "Pd", "Pd", "Pd", "Pd", "Pd", "Pd", "Pd", "Pd", "Pd"], "positions_angstrom": [[-3.9, 3.886, 15.073], [-3.909, 7.799, 15.073], [-3.897, 11.696, 15.001], [0.015, 3.896, 15.072], [0.004, 7.81, 15.072], [-1.863, 1.933, 15.271], [-1.95, 5.843, 15.186], [-2.033, 9.771, 15.271], [-5.866, 5.766, 15.271], [1.972, 5.936, 15.271], [-1.938, 1.958, 13.313], [-1.948, 5.847, 13.355], [-1.959, 9.738, 13.315], [-5.838, 5.837, 13.312], [1.943, 5.859, 13.316], [0.0, 9.745, 13.347], [-3.909, 5.853, 13.273], [-3.9, 9.74, 13.252], [0.004, 1.957, 13.252], [0.012, 5.843, 13.274], [-1.953, 3.888, 13.271], [-1.944, 7.808, 13.276], [-5.84, 3.896, 13.252], [-5.845, 7.797, 13.347], [1.944, 7.801, 13.253], [-3.887, 3.905, 11.294], [-3.889, 7.785, 11.294], [-0.0, 0.0, 11.285], [-0.007, 3.909, 11.294], [-0.01, 7.787, 11.294], [-1.966, 1.949, 11.337], [-1.949, 5.847, 11.311], [-1.932, 9.743, 11.338], [-5.846, 5.864, 11.338], [1.948, 5.83, 11.338], [-1.949, 1.949, 9.406], [-1.949, 5.846, 9.406], [-1.949, 9.743, 9.406], [-5.846, 5.846, 9.406], [1.948, 5.846, 9.406], [-3.897, 1.949, 9.406], [-3.897, 5.846, 9.406], [-3.897, 9.743, 9.406], [0.0, 1.949, 9.406], [0.0, 5.846, 9.406], [-1.949, 3.897, 9.406], [-1.949, 7.794, 9.406], [-5.846, 3.897, 9.406], [1.948, 3.897, 9.406], [1.948, 7.794, 9.406], [-3.884, 3.912, 7.338], [-3.884, 7.809, 7.338], [-7.781, 3.912, 7.338], [0.014, 3.912, 7.338], [0.014, 7.809, 7.338], [-1.96, 1.939, 7.431], [-1.96, 5.836, 7.431], [-1.96, 9.734, 7.431], [-5.857, 5.836, 7.431], [1.937, 5.836, 7.431], [-1.901, 1.997, 5.595], [-1.901, 5.894, 5.595], [-1.901, 9.791, 5.595], [-5.798, 5.894, 5.595], [1.996, 5.894, 5.595], [-0.046, 9.705, 5.501], [-3.943, 5.808, 5.501], [-3.943, 9.705, 5.501], [-0.046, 1.911, 5.501], [-0.046, 5.808, 5.501], [-1.991, 3.857, 5.5], [-1.991, 7.754, 5.5], [-5.888, 3.857, 5.5], [1.906, 3.857, 5.5], [1.906, 7.754, 5.5], [-0.409, 7.027, 17.857], [-0.794, 4.344, 17.85], [-1.263, 1.664, 17.382], [2.262, 6.55, 17.385], [-3.092, 7.411, 17.855], [-3.477, 4.729, 17.848], [-3.889, 1.978, 17.775], [1.954, 3.925, 17.775], [-6.153, 5.194, 17.38], [-2.618, 10.079, 17.383], [1.276, 8.185, 19.59], [0.839, 5.483, 19.668], [0.364, 2.659, 19.587], [0.008, 0.029, 19.31], [-1.55, 8.66, 19.669], [-1.943, 5.876, 19.736], [-2.335, 3.096, 19.666], [-4.251, 9.093, 19.591], [-4.726, 6.268, 19.667], [-5.158, 3.569, 19.588], [-0.383, 7.047, 21.556], [-0.773, 4.319, 21.556], [-1.163, 1.591, 21.556], [2.345, 6.657, 21.556], [-3.111, 7.436, 21.556], [-3.501, 4.709, 21.556], [-3.891, 1.981, 21.556], [1.955, 3.929, 21.556], [-6.229, 5.098, 21.556], [-2.722, 10.164, 21.556], [1.176, 8.216, 23.502], [0.786, 5.488, 23.502], [0.396, 2.76, 23.502], [0.006, 0.032, 23.502], [-1.552, 8.606, 23.502], [-1.942, 5.878, 23.502], [-2.332, 3.15, 23.502], [-4.28, 8.995, 23.502], [-4.67, 6.267, 23.502], [-5.06, 3.54, 23.502]]}, "run_times": ["search of a film's placings with PET-MAD (115 atoms): 188 s on 16 vCPUs (AMD EPYC).", "r²SCAN+rVV10 relaxation of a slab, 5 runs (40 to 115 atoms): 63 to 453 s each on 16 vCPUs (AMD EPYC, Intel Xeon).", "r²SCAN+rVV10 levels of a slab (115 atoms): 87 s on 16 vCPUs (AMD EPYC)."]}